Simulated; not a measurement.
{"subject": "Diffusion of one Cu adatom on one layer of pseudomorphic Ta on W(110)", "series": ["Adatoms on one layer of pseudomorphic Ta on W(110), in which the adatom changes", "Cu adatoms on W(110), with a pseudomorphic cap beneath them, in which the cap changes"], "substrate": "The cell has Ta₁₆W₄₈ and one adatom, in 10.95 × 10.95 Å at 109°, and is 22.2 Å high. It was cut from the bcc crystal (a = 3.162 Å in r²SCAN+rVV10), with close-packed rows along x, and its lowest 32 atoms are held. The added element's arrangement is a chosen model, begun on the sites that continue the metal's own stacking, and wasn't compared with others, such as mixed, clustered or misfitted ones. The clean slab was relaxed in each semilocal method, also from one random shake, which found nothing lower by over 0.02 eV. No other reconstruction was tried, whatever the real face does.", "method": {"r²SCAN+rVV10": "Plane-wave PAW in the DFT code, with a cutoff of 450 eV (the middle of a smooth one), 3 × 3 k-points centred on Γ, Gaussian smearing of 0.15 eV extrapolated to zero, and a dipole correction. Sites and saddles were run without spin, unless a test of each found a lower magnetic state. Each site and saddle is converged to 0.03 eV/Å on DFT's own forces, and each saddle's DFT curvature along its path is negative or nearly zero, unless a doubt says otherwise. Forces had an SCF tolerance of 1e-6 eV an atom, which is looser than the default. Each energy had the default, and the program's search for lower electronic states.", "PBEsol": "Converged in the same way at its own lattice constant (-0.2%), with a cutoff of 420 eV. Its points began at r²SCAN+rVV10's, and it had no search of its own for other sites or paths.", "RPBE": "Converged in the same way at its own lattice constant (+1.1%), with a cutoff of 420 eV. Its points began at r²SCAN+rVV10's, and it had no search of its own for other sites or paths.", "search": "The learned potential PET-MAD-S v1.6.0 and then PET-OMat-S v1.0.0, corrected to this case's 10 r²SCAN+rVV10 points, proposed the structures. From 6 unlike places it found 1 site and traced 2 paths between sites, and 2 exchanges with one surface atom, of which DFT followed the lowest if it came within about 0.6 eV of the hops. Every energy here is DFT's, but which sites a saddle joins, and the stability of each point in other directions, rest on that corrected potential. An exchange that DFT didn't follow can still end far below the adatom's lowest site.", "left_out": "The energies have no zero-point or thermal part, and no spin–orbit coupling. The cell is neutral, and the surface has no defects but those named."}, "known_errors": ["No measurement on a strained, capped, alloyed or partly covered metal was compared. Against 87 measured barriers on flat faces, mostly of metals, r²SCAN+rVV10's median error is 26% (0.08 eV), more often too high than too low, which misses our mark of 20%. Between cases that share an adatom or a substrate and differ by over 0.1 eV, it has the right order in 169 of 186 pairs, with a mean error of 47% of the mean difference. The measurements have errors too, and those of different laboratories sometimes differ severalfold. On the 67 that all three have, the median errors are 25% in r²SCAN+rVV10, 26% in PBEsol and 19% in RPBE.", "Against 26 measured adsorption energies of metal atoms, nearly all on metals, r²SCAN+rVV10's median error is 26% (0.53 eV; always guessing the measured median gives 15%), and it binds too strongly in 21. That misses our mark of 10%.", "A harder search from other starts, begun on another potential, was made for 24 random cases of this sort. It changed none of 31 barriers by over 0.03 eV, and 2 more had a value in only one of the searches. Rearranged structures are only met by chance, and it met one over 0.1 eV below the usual search's lowest in 1 of those cases. In one its lowest site was 1.6 eV (20%) higher.", "In 15 random cases on flat metals, two more layers with a finer k-mesh and more vacuum changed barriers by a mean of 0.01 eV (2% of their mean size) and at most 0.03 eV, and adsorption energies by a mean of 0.04 eV (1% or less of their mean size) and at most 0.14 eV. In 1 case the larger cell gave no barrier. In one more the two cells' lowest sites were unlike structures, 2.8 eV apart.", "In 11 random cases on flat metals, a wider cell changed barriers by a mean of 0.01 eV (3% of their mean size) and at most 0.07 eV, and adsorption energies by a mean of 0.04 eV (1% of their mean size) and at most 0.11 eV. In one more the two cells' lowest sites were unlike structures, 1.1 eV apart."], "meanings": "An adsorption energy is from the clean slab and the free atom, and is negative where the atom binds. A barrier for hopping is the highest saddle on the lowest route that was found from the adatom's lowest site to a copy of it, less that site's energy. A structure counts as rearranged, and not as a site, if an atom of the slab has left its place, or if the adatom lies over 2 Å below where it would touch the slab from above (by covalent radii).", "energies_eV": {"barrier for hopping, in the easiest direction": {"r²SCAN+rVV10": 0.287, "PBEsol": 0.301, "RPBE": 0.246}, "adsorption energy": {"r²SCAN+rVV10": -3.984, "PBEsol": -3.939, "RPBE": -3.17}}, "agreement_between_methods": ["The barrier for hopping spans 0.055 eV among these 3 methods, or 20% of their mean size.", "The adsorption energy spans 0.814 eV among these 3 methods, or 22% of their mean size.", "They agree on the sign of each energy that more than one of them gives."], "rates_per_second": {"about": "At 25, 100, 250 and 400 °C, for crossing one copy of that saddle from the site that its barrier counts from, by transition-state theory with no tunnelling or recrossing. Every method takes r²SCAN+rVV10's prefactors, which treat the adatom alone, on a held slab, as a quantum harmonic oscillator. The prefactors haven't been checked against measurements, and an error of 0.1 eV in a barrier changes a rate 49-fold at 25 °C and 5.6-fold at 400 °C.", "hopping, in the easiest direction": {"prefactor": "1.1e12, 1.1e12, 1.1e12, 1.1e12 (from vibrations of 1.0, 3.4 and 5.5 THz at the site, and 3.1 and 5.7 THz across the saddle)", "r²SCAN+rVV10": "1.5e7, 1.5e8, 1.9e9, 7.8e9", "PBEsol": "8.9e6, 9.4e7, 1.4e9, 6.1e9", "RPBE": "7.6e7, 5.2e8, 4.7e9, 1.6e10", "fastest_over_slowest": "8.5, 5.5, 3.4, 2.6"}}, "routes_in_r²SCAN+rVV10": {"barrier for hopping, in the easiest direction": "Routes of this height span the whole plane. On the corrected potential one of them has 1 move, of 2.7 Å, and advances by (2.7, 0.0) Å."}, "sites_and_saddles_in_r²SCAN+rVV10": {"lowest site": {"place": "a long bridge (the lattice's own site)", "nearest_neighbours_A": "2 Ta at 2.55, 1 Ta at 2.92, 1 Ta at 2.94", "height_over_the_clean_slab's_outermost_atom_A": 1.96, "most_displaced_atom_of_the_slab": "Ta, by 0.05 Å", "adatom's_Bader_charge_e": -0.41, "adatom's_Hirshfeld_moment_muB": 0.0, "change_in_the_work_function_eV": -0.24, "atoms_around_the_adatom_A": "Cu 0.00 0.00 0.00; Ta 0.94 1.32 -1.97; Ta -0.93 -1.33 -1.97; Ta -1.80 1.27 -1.93; Ta 1.81 -1.28 -1.93; W 0.01 -0.01 -4.21"}, "saddle of the hop": {"energy_over_the_lowest_site_eV": 0.287, "place": "a short bridge", "nearest_neighbours_A": "2 Ta at 2.52", "height_over_the_clean_slab's_outermost_atom_A": 2.07, "most_displaced_atom_of_the_slab": "Ta, by 0.06 Å", "adatom's_Bader_charge_e": -0.37, "adatom's_Hirshfeld_moment_muB": 0.0, "change_in_the_work_function_eV": -0.28, "adatom's_rough_share_of_the_motion_along_the_path": 0.99, "atoms_around_the_adatom_A": "Cu 0.00 0.00 0.00; Ta 0.47 -1.31 -2.10; Ta -0.47 1.32 -2.10; Ta -2.26 -1.28 -2.02; Ta 2.26 1.28 -2.02; Ta -3.21 1.30 -2.05; Ta 3.21 -1.30 -2.05"}}, "clean_surface": {"work_function_eV": {"r²SCAN+rVV10": 4.97, "PBEsol": 4.85, "RPBE": 4.64}, "top_layer's_d_band_centre_from_the_Fermi_level_eV": {"r²SCAN+rVV10": {"Ta": 1.08}}}, "free_atom": {"moment_muB": {"r²SCAN+rVV10": 1.0, "PBEsol": 1.0, "RPBE": 1.0}}, "run_times": ["r²SCAN+rVV10 relaxation of a bulk metal in the DFT code (1 atoms): 9 s on 8 vCPUs (AMD EPYC).", "r²SCAN+rVV10 relaxation of a clean slab (64 atoms): 888 s on 16 vCPUs (AMD EPYC).", "search for sites and paths on the learned potential PET-MAD-S v1.6.0 (65 atoms): 282 s on 8 vCPUs (AMD EPYC).", "r²SCAN+rVV10 single points that steer the search in the DFT code, 2 runs (65 atoms): 58 to 381 s each on 16 vCPUs (AMD EPYC, Intel Xeon).", "search for sites and paths on the learned potential PET-OMat-S v1.0.0, corrected to the DFT points so far, 2 runs (65 atoms): 167 to 232 s each on 8 vCPUs (AMD EPYC).", "r²SCAN+rVV10 points that settle a minimum, and its search for lower states, in the DFT code (65 atoms): 652 s on 16 vCPUs (AMD EPYC).", "r²SCAN+rVV10 points that settle a saddle, and its search for lower states, in the DFT code (65 atoms): 1,422 s on 16 vCPUs (AMD EPYC).", "r²SCAN+rVV10 single point of a clean slab, with the search for lower states, in the DFT code (64 atoms): 965 s on 16 vCPUs (AMD EPYC).", "r²SCAN+rVV10 states of a free atom in the DFT code (1 atoms): 31 s on 8 vCPUs (AMD EPYC).", "r²SCAN+rVV10 single points for the adatom's vibrations in the DFT code, 2 runs (65 atoms): 247 to 301 s each on 16 vCPUs (AMD EPYC).", "PBEsol relaxation of a bulk metal in the DFT code (1 atoms): 8 s on 8 vCPUs (AMD EPYC).", "PBEsol relaxation of a clean slab, 2 runs (64 atoms): 21 to 230 s each on 16 vCPUs (AMD EPYC).", "PBEsol single point of a clean slab, with the search for lower states, in the DFT code (64 atoms): 227 s on 16 vCPUs (AMD EPYC).", "PBEsol states of a free atom in the DFT code (1 atoms): 11 s on 8 vCPUs (AMD EPYC).", "PBEsol points that settle a minimum, and its search for lower states, in the DFT code (65 atoms): 239 s on 16 vCPUs (AMD EPYC).", "PBEsol points that settle a saddle, and its search for lower states, in the DFT code (65 atoms): 247 s on 16 vCPUs (AMD EPYC).", "RPBE relaxation of a bulk metal in the DFT code (1 atoms): 7 s on 8 vCPUs (AMD EPYC).", "RPBE relaxation of a clean slab, 2 runs (64 atoms): 22 to 255 s each on 16 vCPUs (AMD EPYC).", "RPBE single point of a clean slab, with the search for lower states, in the DFT code (64 atoms): 260 s on 16 vCPUs (AMD EPYC).", "RPBE states of a free atom in the DFT code (1 atoms): 11 s on 8 vCPUs (AMD EPYC).", "RPBE points that settle a minimum, and its search for lower states, in the DFT code (65 atoms): 239 s on 16 vCPUs (AMD EPYC).", "RPBE points that settle a saddle, and its search for lower states, in the DFT code (65 atoms): 291 s on 16 vCPUs (AMD EPYC)."]}